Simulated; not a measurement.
{"formula": "MgNiIr", "space_group": "Imma", "property": "electric field gradients and quadrupole couplings", "method": {"name": "r²SCAN", "program": "our DFT code", "known_error": "These runs use our DFT code's usual PAW data, as the ground state did."}, "notes": ["The gradients are for atoms at rest. Vzz is the tensor's principal value of largest size. A coupling is the size of eQVzz/h, for the isotope's tabulated quadrupole moment Q (Stone, IAEA, INDC(NDS)-0833, 2021).", "Spin–orbit coupling is left out, which can move the gradients at and beside Ir. In our tests it moved some heavy elements' by next to nothing, and Bi's in Bi₂Se₃ by over half.", "The gradients are those of the magnetic state, whose order, uneven filling of the orbitals or slight distortion can give a site a gradient or an asymmetry that the structure's symmetry forbids. Where it makes a site's atoms differ, the largest is given. An NQR line leaves out the hyperfine field of that order, which would split it."], "caution": "Some of these results are doubtful; see the notes after them.", "structure": {"cell": {"a": 4.794, "b": 5.112, "c": 7.076}, "sites": [["Mg", "4e", 0, 0.25, 0.6261], ["Ni", "4c", 0.25, 0.25, 0.25], ["Ir", "4a", 0, 0, 0]], "relaxed_in": "r²SCAN", "starting_structure": "a calculated one from the Alexandria database"}, "values": {"sites": {"Mg": {"Vzz_1e21_V_per_m2": -0.72, "asymmetry": 0.61, "isotope": "25Mg", "quadrupole_coupling_size_MHz": 3.45, "highest_NQR_line_MHz": 0.972}, "Ni": {"Vzz_1e21_V_per_m2": 1.68, "asymmetry": 0.44, "isotope": "61Ni", "quadrupole_coupling_size_MHz": 6.57, "highest_NQR_line_MHz": 3.39}, "Ir": {"Vzz_1e21_V_per_m2": -17.5, "asymmetry": 0.2, "Vzz_axis": "at 37° to its shortest bond (to Ni)", "isotope": "191Ir", "quadrupole_coupling_size_MHz": 345, "highest_NQR_line_MHz": 174}}}, "ground_state": {"method": "r²SCAN", "program": "our DFT code", "energy_above_hull_meV_per_atom": 15, "magnetic_order": "ferromagnetic", "kind_of_order_is_decided_in_this_method": false}, "notes_on_the_results": {"notes": ["By Löwdin's projections in our DFT code, Ir's d orbitals hold 8.31 electrons, and dxy + dx²−y² − (dxz + dyz)/2 − dz² is +0.40, with z along the axis of Vzz. These counts move charge from anions to cations, so they compare only between sites with like neighbours, and to about 0.03 electron. A positive imbalance makes Vzz more positive, but uneven p orbitals, which aren't counted, often outweigh it.", "The gradient at Ir is less sure than the known error says.", "The gradient at Ni is less sure than the known error says. In our repeats of gradients over 0.3 × 10²¹ V/m² that passed our other checks, our DFT code's and VASP's sizes differed by over a quarter at 17 of 48 sites of Ni, against 4% of the sites of most other elements.", "At Mg and Ni, a coarser mesh of k-points may change the gradient by up to a quarter, or by 0.04 × 10²¹ V/m² where it is small.", "The remaining notes are on the crystal's structure and ground state.", "The magnetic order is undecided, since the lowest states are too close to rank with confidence. DFT often gives a metal weak moments that the real one lacks, so this one's may not be real."]}, "run_times": {"this_property": ["Our DFT code, r²SCAN single point with electric field gradients (6 atoms, 4,608 k-points, spin-polarised): 2.1 min on 16 vCPUs (Intel Xeon).", "Our DFT code, r²SCAN single point with electric field gradients on a coarser k-mesh as a check (6 atoms, 13×13×13 k-mesh, spin-polarised): 4.2 min on 4 vCPUs (Intel Xeon).", "Our DFT code, r²SCAN single point (6 atoms, 1,152 k-points, spin-polarised): 38 s on 16 vCPUs (AMD EPYC).", "Together these used 61 vCPU-minutes."]}}